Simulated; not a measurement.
{"formula": "FeBr2", "space_group": "C2/m", "property": "dielectric response", "method": {"name": "r²SCAN+U+rVV10 (U = 2.5 eV on Fe) finite displacements for the vibrations and the Born charges, by forces and Berry phases, and HSE06 perturbation theory for the electronic permittivity, at 0 K, in its magnetic order", "program": "dft", "known_error": "In our tests of this method on magnetic insulators in which HSE06 gave a value, most of them with a U, the electronic permittivity was typically 5% from the measured one (12 crystals, whose mean errors reached 10%), and the static one typically 7% (15, many measured at room temperature, whose mean errors reached 21%), but no tested crystal was made of layers or chains."}, "notes": ["Perturbation theory here doesn't take r²SCAN with spin, so the electronic permittivity is HSE06's, on the same structure.", "The indices and the reflectance, at normal incidence, hold well below the gap and above the vibrations, and the polarisability is by Clausius and Mossotti's relation. A single permittivity is a mean over directions, and the single index and the reflectance follow from the mean electronic permittivity. The principal indices are listed lowest first, and the birefringence is their spread.", "Tensors have x along a and y in the plane of a and b, and a Born tensor is that of the atom at its site's listed position, with a row for each direction of the field.", "The listed frequencies are harmonic, at Γ and transverse, with each degenerate set given once. Stability away from Γ wasn't calculated.", "The remaining notes are on the crystal's structure and ground state.", "In our tests on five chlorides and bromides, the gap in r²SCAN with a U was up to 1.5 eV too narrow.", "r²SCAN+U+rVV10 can choose the wrong magnetic order, or give one to a crystal that really has none.", "With a U, an order of the d orbitals can distort a crystal far more than it really does."], "structure": {"cell": {"a": 6.598, "b": 3.729, "c": 6.219, "beta": 90.11}, "sites": [["Fe", "2a", 0, 0, 0], ["Br", "4i", 0.3339, 0, 0.7597]], "relaxed_in": "r²SCAN+U+rVV10 (U = 2.5 eV on Fe)", "starting_structure": "a measured one from the Crystallography Open Database"}, "values": {"static_permittivity": 6.91, "electronic_permittivity": 3.93, "ionic_permittivity": 2.98, "refractive_index": 1.98, "principal_refractive_indices": [1.842, 2.029, 2.067], "birefringence": 0.225, "reflectance_below_the_gap": 0.108, "electronic_polarisability_Å3_per_formula_unit": 9.02, "static_permittivity_tensor": [[7.71, 0, -0.08], [0, 9.01, 0], [-0.08, 0, 4.0]], "electronic_permittivity_tensor": [[4.12, 0, 0.02], [0, 4.27, 0], [0.02, 0, 3.39]], "born_charges_e": [{"site": "Fe", "mean": 2.14, "tensor": [[2.38, 0, 0.05], [0, 2.68, 0], [0.03, 0, 1.36]]}, {"site": "Br", "mean": -1.07, "tensor": [[-1.19, 0, -0.03], [0, -1.34, 0], [-0.02, 0, -0.68]]}], "infrared_active_frequencies_cm-1": [153, 155, 220], "permittivity_that_each_adds": [1.58, 1.18, 0.22], "other_optical_frequencies_cm-1": [63, 98, 159], "highest_polar_longitudinal_frequency_cm-1": 241}, "ground_state": {"method": "r²SCAN+U+rVV10", "program": "dft", "energy_above_hull_meV_per_atom": 0, "magnetic_order": "antiferromagnetic"}, "notes_on_the_results": {"notes": ["Light that passes straight through the layers has indices of 2.029 and 2.067, which differ by 0.038.", "For a field straight across the layers the static permittivity is 4.00. Of the 2.98 that the ions add to the mean permittivity, 1.58 comes from the vibration at 153 cm⁻¹ (kinetic energy 74% Fe and 26% Br) and 1.18 from that at 155 cm⁻¹ (74% Fe and 26% Br). The polar vibrations' mean frequency, weighted by what each adds and taken over inverse squares, is 157 cm⁻¹.", "The lowest optical vibration's kinetic energy is 100% Br, and the highest one's 74% Fe and 26% Br.", "The structure's symmetry forbids piezoelectricity.", "For comparison, the crystal was relaxed again and calculated wholly in PBEsol, with a U of 3.5 eV on Fe, without dispersion forces. Its volume there is 3.6% larger. Its gap on the k-mesh is then 2.35 eV. That gives a mean electronic permittivity of 4.13 and a static one of 6.93, with the lowest vibration at 54 cm⁻¹. That relaxation, and any run in PBEsol with phonons or Berry phases, count in this record's times, but not in its values.", "The remaining notes are on the crystal's structure and ground state.", "The crystal's relaxation began in space group P-3m1 with 3 atoms in the primitive cell, and didn't keep that symmetry."]}, "run_times": {"this_property": ["r²SCAN+U+rVV10 finite-difference Γ-point phonons with their ground state (6 atoms, 98 k-points, spin-polarised): 72 s on 16 vCPUs (AMD EPYC).", "r²SCAN+U+rVV10 single point with Berry-phase polarisation, 4 runs (6 atoms, 192 k-points, spin-polarised): 17 to 34 s each on 4 vCPUs (AMD EPYC), summing to 1.9 min.", "r²SCAN+U+rVV10 single point with Berry-phase polarisation, 3 runs (6 atoms, 192 k-points, spin-polarised): 23 to 27 s each on 16 vCPUs (AMD EPYC), summing to 75 s.", "HSE06 single point (6 atoms, 30 k-points, spin-polarised): 79 s on 16 vCPUs (AMD EPYC).", "HSE06 DFPT permittivity and Born charges with their ground state (6 atoms, 30 k-points, further k-points of its own for the field's response, spin-polarised): 2.7 min on 16 vCPUs (AMD EPYC).", "PBEsol+U single point, 4 runs (6 atoms, spin-polarised): from 6 s (30 k-points, light settings) to 8 s (60 k-points) on 4 vCPUs (AMD EPYC), summing to 28 s.", "PBEsol+U search for the lowest filling of the orbitals, 2 runs (6 atoms, 16 k-points, spin-polarised, light settings): 4 to 12 s each on 4 vCPUs (AMD EPYC).", "PBEsol+U relaxation (6 atoms, 60 k-points, spin-polarised, 9 steps): 21 s on 4 vCPUs (AMD EPYC).", "PBEsol+U relaxation (6 atoms, 240 k-points, spin-polarised, 2 steps): 9 s on 16 vCPUs (AMD EPYC).", "PBEsol+U single point with band energies (6 atoms, 240 k-points, bands at 136 k-points, spin-polarised): 12 s on 16 vCPUs (AMD EPYC).", "PBEsol+U single point with band energies (6 atoms, 240 k-points, bands at 33 k-points, spin-polarised): 16 s on 4 vCPUs (AMD EPYC).", "PBEsol+U DFPT Γ-point phonons, permittivity and Born charges with their ground state (6 atoms, 98 k-points, 128-point k-mesh for the field's response in a reduced basis, 576-point k-mesh for the sum of the electric susceptibility, spin-polarised): 2.2 min on 16 vCPUs (AMD EPYC).", "Together these used 2.6 vCPU-hours."]}}